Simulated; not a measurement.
{"formula": "Tl3Zn2SnF9", "space_group": "P-3m1", "property": "effective masses", "method": {"name": "r²SCAN without spin–orbit coupling or phonons, as the bare bands' conductivity masses, averaged over each edge's carriers at 300 K", "program": "The DFT code and BoltzTraP2 26.3.1", "known_error": "Without spin–orbit coupling, masses in compounds of Tl, Pb, Bi, Po or At can be far off, and in our tests on two lead chalcogenides were about four times the measured ones or more."}, "notes": ["A carrier's mass is the harmonic mean over directions.", "The distance to the next band is the least at one k-point, among the states within 0.1 eV of the edge.", "Spin–orbit coupling on its heavy atoms can change the masses markedly.", "Coordinates of k are in the reciprocal axes of the conventional cell.", "The remaining notes are on the crystal's structure and ground state.", "Without spin–orbit coupling, the gap in r²SCAN of a halide of Tl or Pb is typically about 10% too narrow.", "With spin–orbit coupling a gap in r²SCAN is usually too narrow, so it needn't be nearer the real one than the gap without."], "structure": {"cell": {"a": 5.993, "c": 7.65}, "sites": [["Tl", "1a", 0, 0, 0], ["Tl", "2d", "1/3", "2/3", 0.3049], ["Zn", "2d", "1/3", "2/3", 0.8474], ["Sn", "1b", 0, 0, 0.5], ["F", "3e", 0.5, 0, 0], ["F", "6i", 0.1751, 0.8249, 0.6964]], "relaxed_in": "r²SCAN", "starting_structure": "a calculated one from the Alexandria database"}, "values": {"electron_mass_mₑ": 1.0, "electron_masses_by_direction_mₑ": {"in the ab plane": 1.1, "along c": 0.9}, "electron_density_of_states_mass_mₑ": 2.6, "effective_density_of_conduction_states_at_300_K_per_cm3": 1.1e+20, "conduction_bottom_at": "near k = (0.31, 0.31, 0.5)", "distance_to_the_next_conduction_band_eV": 0.0, "hole_mass_mₑ": 2.3, "hole_masses_by_direction_mₑ": {"in the ab plane": 2.0, "along c": 3.3}, "hole_density_of_states_mass_mₑ": 3.4, "effective_density_of_valence_states_at_300_K_per_cm3": 1.5e+20, "valence_top_at": "near k = (0.31, 0.31, 0.5)", "distance_to_the_next_valence_band_eV": 1.43}, "ground_state": {"method": "r²SCAN", "program": "dft", "energy_above_hull_meV_per_atom": 49, "magnetic_order": "none"}, "run_times": {"this_property": ["r²SCAN single point with band energies, 3 runs (15 atoms, 36 k-points): from 8 s (bands at 1 k-point) to 17 s (bands at 39 k-points) on 4 vCPUs (Intel Xeon), summing to 42 s.", "r²SCAN single point with band energies, 4 runs (15 atoms, 36 k-points): from 5 s (bands at 258 k-points) to 29 s (bands at 320 k-points) on 16 vCPUs, summing to 61 s.", "BoltzTraP2, band interpolation and Boltzmann transport (15 atoms, 3 bands, 475 irreducible k-points): 12 s on 4 vCPUs (AMD EPYC).", "Together these used 20 vCPU-minutes."]}}